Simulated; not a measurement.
{"molecule": "Mo(NtBu)Cl", "what": "The cross section and rate for the ionisation of (tert-butylimido)chloromolybdenum by electrons, with its polarisability, in the gas", "formula": "C4H9ClMoN", "ligands": {"NtBu": "tert-butylimido"}, "about": "Each species is calculated as one molecule in vacuum, in its lowest form found. Molecules are chosen to fill series, and some have never been made.", "series": ["The ions of M(NtBu)Cl, in the gas", "The ions of MoClX (X doubly bound), in the gas", "The ions of Mo(NtBu)X, in the gas", "The ions of Mo(NtBu)ₙCl, in the gas", "The ions of Mo(NtBu)Clₙ, in the gas"], "method": {"structure": "The lowest form found of the neutral, a quartet, from starts that the learned potential OrbMol-v2 proposed. It was relaxed in ωB97X-D3(BJ), in PySCF.", "cross_section": "The binary-encounter-Bethe (BEB) model of Kim and Rudd (Phys. Rev. A 50, 3954), a formula with no fitted constant, on the binding and kinetic energies of Hartree–Fock orbitals from PySCF 2.15.1. Those are in def2-TZVP. The level with the largest share (98%) of the orbital that ωB97X-D3(BJ)'s ion lacks is moved to ωB97M-V's vertical ionisation energy, as is any that lies above that, and the others keep Hartree–Fock's energies, which are often too deep. The rates depend strongly on those levels, so they're rougher than the peak. It's the total over all the ions that a collision gives, but leaves out excitation followed by autoionisation. Orbitals of like energies are listed together. Atoms beyond Ne have that basis uncontracted, and SBKJC core potentials, after Huo and Kim (Chem. Phys. Lett. 319, 576). Ionisation from those cores is left out.", "on_G₀W₀'s_levels": "The same sum, on ωB97X-D3(BJ)'s orbitals in that basis, with their binding energies from PySCF's G₀W₀ (density-fitted, by analytic continuation), and with no level moved. Each estimates a band of the photoelectron spectrum, without spin–orbit coupling, though beyond about 20 eV a real band often breaks up into satellites. Levels that DFT puts deeper than 40 eV only keep DFT's energies, and are marked so. A level's make-up is Löwdin's, in the free atoms' orbitals. Each spin has levels of its own, which only roughly stand for the ion's multiplets.", "dipole_and_polarisability": "ωB97M-V without its VV10 term, in PySCF, with all electrons in x2c-TZVPPall and diffuse functions. The polarisability is the electronic part alone, from the dipole in small static fields."}, "checks_against_measurements": ["On 1 measured peak cross section of a transition metal's compound, BEB on Hartree–Fock's levels is off by 0.30 Å² (2.0%), but that is too few to judge. BEB on G₀W₀'s levels is off by 9.7%.", "The rates, and the cross sections away from the peak, aren't checked.", "On 23 measured first photoelectron bands of transition metals' compounds (mostly closed shells), G₀W₀ is off by a mean of 0.25 eV (2.6%) and at most 0.7 eV, which passes the limit of 5% that was set beforehand. Their deeper levels aren't checked.", "On 16 measured polarisabilities (of hydrides, halides, three metallocenes and OsO4), ωB97M-V is off by a mean of 0.31 Å³ (3.6%), which passes the limit of 6% that was set beforehand, as do its trends. It had no case like this one, so this counts as unchecked."], "doubts": ["Some of these results are doubtful; see the notes after them."], "vertical_ionisation_energy_eV": {"ωB97M-V": 7.78, "PBE0-D3(BJ)": 7.83, "r²SCAN-D4": 7.91, "B2GP-PLYP-D3(BJ)": 7.98, "CCSD(T)": 7.94}, "Hartree–Fock_orbitals_[binding_eV,kinetic_eV,electrons]": [[8.7, 29.7, 1, "moved to the ionisation energy"], [10.1, 38.2, 2], [11.4, 44.8, 1], [11.5, 50.9, 1], [11.6, 23.9, 2], [11.9, 32.3, 1], [12.3, 39.5, 2], [12.5, 31.5, 2], [12.8, 32.2, 1], [13.5, 33.4, 2], [14.1, 34.3, 2], [14.4, 28.5, 2], [14.5, 36.5, 2], [15.2, 26.8, 2], [15.5, 28.4, 2], [16.8, 26.6, 2], [17.3, 29.6, 2], [17.5, 33.5, 2], [20.4, 43.0, 2], [25.8, 34.8, 4], [26.2, 46.8, 1], [27.7, 29.4, 1], [27.9, 16.1, 1], [28.2, 32.6, 1], [31.5, 40.1, 1], [33.0, 48.7, 1], [46.9, 51.3, 2], [49.2, 48.7, 1], [53.8, 49.3, 3], [79.6, 33.1, 1], [84.3, 32.4, 1], [306.0, 435.9, 8], [424.1, 602.0, 2]], "BEB_cross_section_Å²": {"8 eV": 0.0266, "10 eV": 0.285, "12 eV": 0.826, "15 eV": 2.79, "20 eV": 7.17, "30 eV": 13.4, "50 eV": 18.6, "70 eV": 19.7, "100 eV": 19.2, "200 eV": 15.3, "500 eV": 9.01, "1000 eV": 5.47}, "its_peak": {"eV": 74, "Å²": 19.7}, "BEB_rate_coefficient_for_Maxwellian_electrons_m³_per_s": {"kT = 2 eV": {"value": 5.7e-16, "with_the_methods'_highest_and_lowest_ionisation_energies": [5.3e-16, 5.7e-16]}, "kT = 3 eV": {"value": 4.2e-15, "with_the_methods'_highest_and_lowest_ionisation_energies": [4e-15, 4.2e-15]}, "kT = 5 eV": {"value": 2.6e-14, "with_the_methods'_highest_and_lowest_ionisation_energies": [2.6e-14, 2.6e-14]}, "kT = 10 eV": {"value": 1.4e-13, "with_the_methods'_highest_and_lowest_ionisation_energies": [1.3e-13, 1.4e-13]}}, "on_G₀W₀'s_levels": {"G₀W₀_levels_[binding_eV,kinetic_eV,electrons,make-up]": [[8.1, 30.8, 1, "44% Mo 5s, 38% Mo 4d"], [9.0, 49.3, 2, "78% Mo 4d"], [10.2, 40.5, 2, "45% N 2p, 22% Cl 3p"], [10.3, 42.0, 2, "34% Mo 4d, 31% N 2p"], [11.3, 26.8, 3, "78% Cl 3p"], [11.6, 28.8, 1, "59% Cl 3p, 22% Mo 4d"], [11.9, 32.7, 2, "53% Cl 3p, 20% C 2p"], [12.7, 34.0, 4, "52% C 2p, 26% H 1s"], [13.3, 35.5, 2, "36% C 2p, 21% H 1s"], [13.5, 29.2, 2, "57% C 2p, 41% H 1s"], [14.3, 27.7, 4, "57% C 2p, 33% H 1s"], [15.6, 27.9, 4, "64% C 2p, 24% H 1s"], [15.9, 34.2, 2, "48% C 2p"], [18.1, 43.6, 2, "26% C 2p, 20% H 1s"], [22.7, 35.6, 4, "47% C 2s, 32% H 1s"], [23.2, 47.5, 2, "32% N 2s, 24% C 2s"], [23.8, 16.6, 2, "87% Cl 3s"], [27.1, 43.6, 2, "45% C 2s, 24% N 2s"], [44.1, 50.9, 2, "100% Mo 4p", "DFT's"], [45.7, 49.0, 1, "94% Mo 4p", "DFT's"], [46.9, 49.9, 3, "98% Mo 4p", "DFT's"], [71.9, 33.2, 1, "97% Mo 4s", "DFT's"], [73.8, 33.0, 1, "97% Mo 4s", "DFT's"], [279.9, 435.5, 8, "99% C 1s", "DFT's"], [392.6, 601.3, 2, "100% N 1s", "DFT's"]], "BEB_cross_section_Å²": {"10 eV": 0.358, "12 eV": 1.37, "15 eV": 4.15, "20 eV": 9.41, "30 eV": 16.5, "50 eV": 21.9, "70 eV": 22.9, "100 eV": 22.1, "200 eV": 17.4, "500 eV": 10.1, "1000 eV": 6.11}, "its_peak": {"eV": 71, "Å²": 22.9}, "BEB_rate_coefficient_for_Maxwellian_electrons_m³_per_s": {"kT = 2 eV": 7.9e-16, "kT = 3 eV": 5.8e-15, "kT = 5 eV": 3.5e-14, "kT = 10 eV": 1.7e-13}, "agreement": "Its first level, at 8.06 eV, is 4% above ωB97M-V's vertical ionisation energy. Its peak is 16% above that on Hartree–Fock's levels, and its rate at kT = 3 eV is 38% above theirs."}, "in_ωB97M-V": {"dipole_moment_D": 3.48, "mean_polarisability_Å³": 18.3}, "atoms_in_ωB97X-D3(BJ)_Å": "Mo 0.000 0.000 0.000; C 3.722 1.014 -1.212; C 2.290 1.403 -1.604; C 2.086 2.919 -1.481; C 1.963 0.922 -3.023; N 1.383 0.754 -0.677; H 3.940 1.333 -0.182; H 4.447 1.492 -1.889; H 3.855 -0.077 -1.272; H 2.770 3.453 -2.160; H 2.284 3.253 -0.452; H 1.052 3.191 -1.743; H 0.927 1.182 -3.290; H 2.077 -0.170 -3.096; H 2.640 1.392 -3.755; Cl -2.180 -0.780 -0.224", "notes_on_the_results": {"doubts": ["In the reference determinant of CCSD(T), Mo(NtBu)Cl⁺ at the neutral's structure is a mixture of spins (⟨S²⟩ is 2.17, against 2.00 for a pure triplet), which makes CCSD(T) and B2GP-PLYP-D3(BJ) less sure."]}, "run_times": ["ωB97X-D3(BJ) relaxations of a neutral species, with its vibrations, and its single points in four functionals and with spin–orbit coupling, and its ions at that structure, its Hartree–Fock orbitals and its dipole in small fields, in PySCF (16 atoms): 1,756 s on 8 vCPUs (Intel Xeon).", "ωB97X-D3(BJ) single points of a neutral and its cation, with the neutral's Hartree–Fock orbitals and G0W0 levels, in PySCF (16 atoms): 212 s on 8 vCPUs (Intel Xeon)."]}